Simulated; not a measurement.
{"formula": "NbPd7Pt4", "space_group": "P-1", "property": "electric field gradients and quadrupole couplings", "method": {"name": "r²SCAN", "program": "our DFT code", "known_error": "These runs use's own PAW data, which differ from the ground state's."}, "notes": ["The gradients are for atoms at rest. Vzz is the tensor's principal value of largest size. A coupling is the size of eQVzz/h, for the isotope's tabulated quadrupole moment Q (Stone, IAEA, INDC(NDS)-0833, 2021). A site's number counts its element's sites in the structure's order.", "Spin–orbit coupling is left out, which can move the gradients at and beside Pt. In our tests it moved some heavy elements' by next to nothing, and Bi's in Bi₂Se₃ by over half."], "caution": "Some of these results are doubtful; see the notes after them.", "values": {"sites": {"Nb": {"Vzz_1e21_V_per_m2": -6.01, "asymmetry": 0.88, "isotope": "93Nb", "quadrupole_coupling_size_MHz": 46.5, "highest_NQR_line_MHz": 7.24}, "Pd1": {"Vzz_1e21_V_per_m2": 11.1, "asymmetry": 0.28, "isotope": "105Pd", "quadrupole_coupling_size_MHz": 177, "highest_NQR_line_MHz": 52.2}, "Pd2": {"Vzz_1e21_V_per_m2": 3.66, "asymmetry": 0.23, "isotope": "105Pd", "quadrupole_coupling_size_MHz": 58.4, "highest_NQR_line_MHz": 17.3}, "Pd3": {"Vzz_1e21_V_per_m2": 1.54, "asymmetry": 0.33, "isotope": "105Pd", "quadrupole_coupling_size_MHz": 24.6, "highest_NQR_line_MHz": 7.23}, "Pd4": {"Vzz_1e21_V_per_m2": 6.24, "asymmetry": 0.63, "isotope": "105Pd", "quadrupole_coupling_size_MHz": 99.5, "highest_NQR_line_MHz": 28.0}, "Pt1": {"Vzz_1e21_V_per_m2": 6.22, "asymmetry": 0.28, "Vzz_axis": "along its bonds to Nb and Pt"}, "Pt2": {"Vzz_1e21_V_per_m2": 7.36, "asymmetry": 0.22, "Vzz_axis": "along its bonds to Nb and Pd"}}}, "structure": {"cell": {"a": 4.793, "b": 5.567, "c": 7.368, "alpha": 67.83, "beta": 89.93, "gamma": 89.94}, "sites": [["Nb", "1a", 0, 0, 0], ["Pd", "1c", 0, 0.5, 0], ["Pd", "2i", 0.1672, 0.5859, 0.329], ["Pd", "2i", 0.3351, 0.6675, 0.6659], ["Pd", "2i", 0.4991, 0.2492, 0.9996], ["Pt", "2i", 0.164, 0.0825, 0.3279], ["Pt", "2i", 0.3291, 0.161, 0.6749]], "relaxed_in": "r²SCAN", "starting_structure": "a calculated one from the Alexandria database"}, "ground_state": {"method": "r²SCAN", "program": "our DFT code", "energy_above_hull_meV_per_atom": 38, "magnetic_order": "none"}, "notes_on_the_results": {"notes": ["By Löwdin's projections in our DFT code, Pt1's d orbitals hold 8.96 electrons, and dxy + dx²−y² − (dxz + dyz)/2 − dz² is +0.05, with z along the axis of Vzz; Pt2's d orbitals hold 8.99 electrons, and dxy + dx²−y² − (dxz + dyz)/2 − dz² is +0.07, with z along the axis of Vzz. These counts move charge from anions to cations, so they compare only between sites with like neighbours, and to about 0.03 electron. A positive imbalance makes Vzz more positive, but uneven p orbitals, which aren't counted, often outweigh it.", "The gradient at Pd1, Pd2, Pd3, Pd4, Pt1 and Pt2 is what is left of large parts that cancel. In our repeats of gradients over 0.3 × 10²¹ V/m² that passed our other checks, our DFT code's and VASP's sizes differed by over a quarter at 3 of 36 sites of Pd.", "At Nb, Pd1, Pd2, Pd3 and Pd4, a coarser mesh of k-points may change the gradient by up to a quarter, or by 0.04 × 10²¹ V/m² where it is small.", "We haven't compared a gradient at Pt1 and Pt2 with measurement, so the known error doesn't cover it.", "Where the asymmetry is near 1, Vzz's sign and axis say little."]}, "run_times": {"this_property": ["Our DFT code, r²SCAN single point with electric field gradients (12 atoms, 1,120 k-points): 53 s on 16 vCPUs (Intel Xeon).", "Our DFT code, r²SCAN single point with electric field gradients on a coarser k-mesh as a check (12 atoms, 576 k-points): 76 s on 16 vCPUs (Intel Xeon).", "Our DFT code, r²SCAN single point (12 atoms, 576 k-points): 39 s on 16 vCPUs (AMD EPYC).", "Together these used 45 vCPU-minutes."]}}